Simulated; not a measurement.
{"formula": "La3PdSn3Ge2", "space_group": "P-62m", "property": "relaxed structure and formation energy", "method": {"name": "r²SCAN", "program": "dft", "known_error": "On alloys and other crystals with few anions or none in our tests, it missed measured formation enthalpies by 0.05 eV per atom and volumes by 1.5% on average. Its competing phases and elements may have used any of our builds. Put on one zero, their energies agreed within 0.13 meV per atom in nine of ten, but about one magnetic run in fifty ended in another state."}, "notes": ["A learned potential took the relaxation's first steps, and DFT finished it. No distortion of lower symmetry was looked for, except any that an order of spins or orbitals brings, so the crystal may be unstable against one.", "The values with spin–orbit coupling rest on a further run, with no atom moved. All the others leave it out.", "The hull is built from a list of measured and predicted phases of these elements, in the same method. Most of those were relaxed by a learned potential and then loosely by DFT, which in a few left the potential's cell as it was.", "In our tests the cohesive energies of 22 transition metals missed by 0.4 eV per atom on average, and a compound carries its elements' errors in proportion.", "The states at the Fermi level are averaged over about 0.1 eV.", "Our list of phases has no other structure of this formula, so none was compared.", "r²SCAN puts grey tin, the reference for Sn, about 0.1 eV per atom too far below white tin, the metal (against the real difference in Mehl et al., arXiv:2010.07168). So a metal's formation energy can be about 0.1 eV too high for each Sn atom, as our fit to measured intermetallics also finds, with a wide scatter. That changes its energy above the hull only where elemental Sn is a competing phase."], "structure": {"cell": {"a": 7.723, "c": 4.456}, "sites": [["La", "3f", 0.401, 0, 0], ["Pd", "1a", 0, 0, 0], ["Sn", "3g", 0.7599, 0, 0.5], ["Ge", "2d", "1/3", "2/3", 0.5]], "relaxed_in": "r²SCAN", "before_relaxation": {"source": "a calculated one from the Alexandria database", "space_group": "P-62m", "cell": {"a": 7.744, "c": 4.454}, "sites": [["La", "3f", 0.4016, 0, 0], ["Pd", "1a", 0, 0, 0], ["Sn", "3g", 0.7582, 0, 0.5], ["Ge", "2d", "1/3", "2/3", 0.5]]}}, "values": {"formation_energy_eV_per_atom": -0.8, "energy_above_hull_meV_per_atom": 82, "cohesive_energy_eV_per_atom": 4.51, "band_gap_eV": 0.0, "states_at_fermi_level_per_eV_per_atom": 0.48, "unenhanced_sommerfeld_coefficient_mJ_per_K2_per_mol_of_atoms": 1.13, "density_g_per_cm3": 7.39, "volume_Å3_per_atom": 25.57, "magnetic_order": "none", "formation_energy_with_spin_orbit_eV_per_atom": -0.8, "band_gap_with_spin_orbit_eV": 0.0, "states_at_fermi_level_with_spin_orbit_per_eV_per_atom": 0.48, "dimensions_of_bonding": 3, "is_polar": false, "nearest_neighbours_Å": {"Pd–Sn": 2.9, "Sn–Ge": 3.0, "La–Pd": 3.1}, "neighbours": {"La": "1 Pd at 3.10 Å, 4 Ge at 3.24 Å and 6 Sn (4 at 3.50 and 2 at 3.56 Å)", "Pd": "6 Sn at 2.90 Å and 3 La at 3.10 Å", "Sn": "2 Pd at 2.90 Å, 2 Ge at 3.00 Å, 2 Sn at 3.21 Å and 6 La (4 at 3.50 and 2 at 3.56 Å)", "Ge": "3 Sn at 3.00 Å and 6 La at 3.24 Å"}, "lowest_mixture_of_other_formulas": [{"formula": "La2PdGe3", "space_group": "Fmmm", "share_of_atoms": 0.444, "formation_energy_eV_per_atom": -0.979, "structure_is_from": "Alexandria"}, {"formula": "La3Sn5", "space_group": "Fdd2", "share_of_atoms": 0.296, "formation_energy_eV_per_atom": -0.801, "structure_is_by_analogy": true}, {"formula": "La2PdSn4", "space_group": "Pnma", "share_of_atoms": 0.259, "formation_energy_eV_per_atom": -0.807, "structure_is_by_analogy": true}], "energy_above_that_mixture_meV_per_atom": 82}, "notes_on_the_results": {"notes": ["The formation energy is relative to double hcp La, fcc Pd (ferromagnetic in r²SCAN, unlike the real metal; the moments lower that metal by about 10 meV per Pd atom), grey Sn and diamond Ge.", "No lower state came from starting with parallel or opposed spins."]}, "run_times": {"relaxation_and_ground_state": ["The learned potential PET-MAD, first guess at the structure, which DFT may not use (9 atoms): 18 s on 4 vCPUs (AMD EPYC).", "r²SCAN single point, 10 runs: from 11 s (9 atoms, 200 k-points, light settings) to 50 s (18 atoms, 100 k-points, spin-polarised, light settings) on 4 vCPUs (AMD EPYC), summing to 4.2 min.", "r²SCAN single point, 3 runs (18 atoms, spin-polarised, light settings): from 28 s (100 k-points) to 36 s (180 k-points) on 16 vCPUs (AMD EPYC), summing to 99 s.", "r²SCAN relaxation (9 atoms, 225 k-points, 4 steps): 28 s on 4 vCPUs (AMD EPYC).", "r²SCAN single point with band energies (9 atoms, 225 k-points, bands at 116 k-points): 13 s on 16 vCPUs (AMD EPYC).", "r²SCAN single point with density of states (9 atoms, 112 k-points, 896-point k-mesh for the density of states): 24 s on 4 vCPUs (AMD EPYC).", "r²SCAN+SOC single point with density of states (9 atoms, 112 k-points, 896-point k-mesh for the density of states): 38 s on 16 vCPUs (AMD EPYC).", "Together these used 62 vCPU-minutes."]}}